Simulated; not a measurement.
{"formula": "Ga3AlSe4", "space_group": "P6_3mc", "property": "infrared spectrum", "method": {"name": "r²SCAN+rVV10, from the harmonic vibrations at Γ and the Born charges, with the response to a field in r²SCAN", "program": "dft", "known_error": "In our tests of r²SCAN on 200 measured infrared and Raman lines of 41 crystals, half of the frequencies were within 1.6% and nine in ten within 7%, soft ones worst, but no intensity was compared with a measurement."}, "notes": ["By symmetry, the optical modes are 8E2, seen in Raman spectra alone; 7A1 + 7E1, seen in both Raman and infrared spectra; and 8B1, seen in neither.", "Only a few kinds of bond are examined in naming a mode's motion, so it may also stretch others.", "The lines are at their harmonic, transverse frequencies. Stability away from Γ wasn't calculated. Intensities are areas, averaged over directions and for a mole of the formula as it's written. A relative one has the largest as 100, and is null where symmetry forbids the line. Brackets give the direction of the field that is absorbed. Only the main shares of the kinetic energy are given.", "The remaining notes are on the crystal's structure and ground state.", "The gap in r²SCAN+rVV10 is typically 20 to 30% too narrow, by our tests."], "caution": "Some of these results are doubtful; see the notes after them.", "structure": {"cell": {"a": 3.752, "c": 32.324}, "sites": [["Ga", "2a", 0, 0, 0], ["Ga", "2a", 0, 0, 0.0752], ["Ga", "2b", "1/3", "2/3", 0.2487], ["Al", "2b", "1/3", "2/3", 0.3257], ["Se", "2a", 0, 0, 0.2125], ["Se", "2a", 0, 0, 0.3607], ["Se", "2b", "1/3", "2/3", 0.464], ["Se", "2b", "1/3", "2/3", 0.6109]], "relaxed_in": "r²SCAN+rVV10", "starting_structure": "a calculated one, made by putting other elements into a structure from the Materials Project or the Crystallography Open Database and relaxing it with the learned potential PET-OMat"}, "values": {"infrared_active_lines": 14, "strongest_line_cm-1": 303, "its_intensity_km_per_mol": 458, "total_intensity_km_per_mol": 1328, "highest_polar_longitudinal_frequency_cm-1": 418, "lines": [{"frequency_cm-1": 13, "symmetry": "E2", "relative_intensity": null, "raman_active": true, "kinetic_energy": "Se 54%, Ga 46%"}, {"frequency_cm-1": 14, "symmetry": "E2", "relative_intensity": null, "raman_active": true, "kinetic_energy": "Se 61%, Ga 30%"}, {"frequency_cm-1": 19, "symmetry": "E1 (⊥ c)", "relative_intensity": 0, "raman_active": true, "kinetic_energy": "Se 57%, Ga 37%"}, {"frequency_cm-1": 24, "symmetry": "B1", "relative_intensity": null, "raman_active": false, "kinetic_energy": "Se 53%, Ga 47%"}, {"frequency_cm-1": 26, "symmetry": "B1", "relative_intensity": null, "raman_active": false, "kinetic_energy": "Se 61%, Ga 28%"}, {"frequency_cm-1": 37, "symmetry": "A1 (∥ c)", "relative_intensity": 0, "raman_active": true, "kinetic_energy": "Se 57%, Ga 38%"}, {"frequency_cm-1": 58, "symmetry": "E1 (⊥ c)", "relative_intensity": 0, "raman_active": true, "kinetic_energy": "Se 55%, Ga 44%"}, {"frequency_cm-1": 58, "symmetry": "E2", "relative_intensity": null, "raman_active": true, "kinetic_energy": "Se 53%, Ga 47%"}, {"frequency_cm-1": 62, "symmetry": "E2", "relative_intensity": null, "raman_active": true, "kinetic_energy": "Se 67%, Ga 19%"}, {"frequency_cm-1": 62, "symmetry": "E1 (⊥ c)", "relative_intensity": 0, "raman_active": true, "kinetic_energy": "Se 66%, Ga 22%"}, {"frequency_cm-1": 129, "symmetry": "A1 (∥ c)", "relative_intensity": 0, "raman_active": true, "kinetic_energy": "Se 87%"}, {"frequency_cm-1": 132, "symmetry": "B1", "relative_intensity": null, "raman_active": false, "kinetic_energy": "Se 87%"}, {"frequency_cm-1": 132, "symmetry": "B1", "relative_intensity": null, "raman_active": false, "kinetic_energy": "Se 88%"}, {"frequency_cm-1": 135, "symmetry": "A1 (∥ c)", "relative_intensity": 0, "raman_active": true, "kinetic_energy": "Se 87%"}, {"frequency_cm-1": 208, "symmetry": "E2", "relative_intensity": null, "raman_active": true, "kinetic_energy": "Ga 53%, Se 47%", "motion": "stretches Ga–Se"}, {"frequency_cm-1": 208, "symmetry": "E1 (⊥ c)", "relative_intensity": 0, "raman_active": true, "kinetic_energy": "Ga 53%, Se 47%", "motion": "stretches Ga–Se"}, {"frequency_cm-1": 209, "symmetry": "E1 (⊥ c)", "relative_intensity": 69, "raman_active": true, "kinetic_energy": "Ga 53%, Se 47%", "motion": "stretches Ga–Se"}, {"frequency_cm-1": 209, "symmetry": "E2", "relative_intensity": null, "raman_active": true, "kinetic_energy": "Ga 53%, Se 47%", "motion": "stretches Ga–Se"}, {"frequency_cm-1": 214, "symmetry": "E1 (⊥ c)", "relative_intensity": 96, "raman_active": true, "kinetic_energy": "Ga 53%, Se 47%", "motion": "stretches Ga–Se"}, {"frequency_cm-1": 214, "symmetry": "E2", "relative_intensity": null, "raman_active": true, "kinetic_energy": "Ga 53%, Se 47%", "motion": "stretches Ga–Se"}, {"frequency_cm-1": 243, "symmetry": "A1 (∥ c)", "relative_intensity": 13, "raman_active": true, "kinetic_energy": "Ga 53%, Se 47%", "motion": "stretches Ga–Se"}, {"frequency_cm-1": 247, "symmetry": "B1", "relative_intensity": null, "raman_active": false, "kinetic_energy": "Ga 53%, Se 47%", "motion": "stretches Ga–Se"}, {"frequency_cm-1": 259, "symmetry": "A1 (∥ c)", "relative_intensity": 4, "raman_active": true, "kinetic_energy": "Ga 55%, Se 41%", "motion": "stretches Ga–Se"}, {"frequency_cm-1": 261, "symmetry": "B1", "relative_intensity": null, "raman_active": false, "kinetic_energy": "Ga 56%, Se 40%", "motion": "stretches Ga–Se"}, {"frequency_cm-1": 303, "symmetry": "E1 (⊥ c)", "relative_intensity": 100, "raman_active": true, "kinetic_energy": "Al 76%, Se 24%", "motion": "stretches Al–Se"}, {"frequency_cm-1": 303, "symmetry": "E2", "relative_intensity": null, "raman_active": true, "kinetic_energy": "Al 76%, Se 24%", "motion": "stretches Al–Se"}, {"frequency_cm-1": 310, "symmetry": "B1", "relative_intensity": null, "raman_active": false, "kinetic_energy": "Ga 85%, Se 15%", "motion": "stretches Ga–Se"}, {"frequency_cm-1": 310, "symmetry": "A1 (∥ c)", "relative_intensity": 0, "raman_active": true, "kinetic_energy": "Ga 85%, Se 15%", "motion": "stretches Ga–Se"}, {"frequency_cm-1": 416, "symmetry": "A1 (∥ c)", "relative_intensity": 8, "raman_active": true, "kinetic_energy": "Al 81%", "motion": "stretches Al–Se"}, {"frequency_cm-1": 418, "symmetry": "B1", "relative_intensity": null, "raman_active": false, "kinetic_energy": "Al 82%", "motion": "stretches Al–Se"}]}, "ground_state": {"method": "r²SCAN+rVV10", "program": "dft", "energy_above_hull_meV_per_atom": 17, "magnetic_order": "none"}, "notes_on_the_results": {"notes": ["The second strongest line, at 214 cm⁻¹, is 96% as strong as the strongest, so a small error could make them change places.", "The Born charges, as means over directions and each element's atoms, are 1.73 for Ga, 1.83 for Al and −1.75 for Se. A line's dipole needn't follow from the mean Born charges, since their principal values run from 0.71 to 2.22 for Ga, from 1.15 to 2.17 for Al and from −2.23 to −0.80 for Se.", "The lowest vibration at Γ, at 13 cm⁻¹, is too near zero to tell whether the crystal would distort."]}, "run_times": {"this_property": ["r²SCAN+rVV10 finite-difference Γ-point phonons with their ground state (16 atoms, 49 k-points): 7.2 min on 4 vCPUs (Intel Xeon Platinum 8488C).", "r²SCAN DFPT permittivity and Born charges with their ground state (16 atoms, 49 k-points, 200-point k-mesh for the density and further k-points of its own for the field's response): 48 s on 16 vCPUs (AMD EPYC).", "Together these used 41 vCPU-minutes."]}}